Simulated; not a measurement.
{"material": "amorphous SiO₂/largely crystalline HfO₂ with an oxide layer of 75% Ti and 25% Sr", "family": "dipole layers between amorphous silica and largely crystalline hafnia", "design": {"dopant": "Ti", "codopant": "Sr", "share": 25}, "added_cations_1e14_per_cm2": {"Sr": 1.81, "Ti": 5.44}, "method": "Learned potentials made this structure. NEP89 quenched the two films, and PET-MAD relaxed them, and then, with every mass set to 25 u, melted the middle of the stack at 5000 K, held it at 3200 K for 4.5 ps, cooled it to 1400 K in 9 ps and then to 100 K, and relaxed it. r²SCAN at 500 eV (PAW, Γ point, dipole correction) then relaxed it for up to 12 steps, towards 0.12 eV/Å. Atoms tagged 0 stayed where the potentials put them, and those tagged 2 moved as one body. The undoped stacks' and crystalline oxides' values were calculated beforehand in the DFT code, with the same PAW files. A threshold shift is the vacuum step of a blank, which is the same stack with a layer of HfO₂, less this stack's.", "check_against_measurements": "This method missed its check: for six elements, differences between mean shifts were 0.32 V off, where 0.25 was allowed and predicting no change gives 0.44. That supports a large change's direction, and not its size. The other quantities are unchecked. Measured with Sr alone, in other stacks: the most negative of five caps of unknown dose (Kirsch et al., Applied Physics Letters, 2008), whose shifts were 0.25 to 0.6 V in size (Sivasubramani et al., VLSI Symposium 2007). Measured with Ti alone, in other stacks: about +0.25 V for 1 nm of its oxide (Maeng et al., Applied Physics Letters 96, 082905, 2010).", "limits": "There is no silicon channel, gate metal or fixed charge, and the layer was put at the interface by hand. The potentials have no explicit long-range electrostatics. PET-MAD's energies favour large dipoles more than r²SCAN's do, so it probably exaggerates differences between layers. The slab's free faces can set its gap. The melt's height is fixed by an assumed volume for each oxide, which the added thickness mostly repeats.", "note": "This is one small glass. Its step scatters from glass to glass by 0.6 to 1.2 V, depending on the layer, so only the mean of many is a prediction. A state's shares are as the DFT code divides it among the atoms, and another division would give other shares.", "zero_of_the_shifts": "The blank only adds HfO₂ to HfO₂, which should shift nothing, yet its vacuum step lies 0.26 ± 0.05 V from that of the stack with no layer, for an unknown cause. So the zero of these shifts is unsure by about that much, and those from the blank were mostly more negative than the measured ones.", "threshold_shift_of_all_cells_V": {"mean": -0.443, "standard_error": 0.079, "cells": 128, "mean_from_the_stack_with_no_layer": -0.178}, "r2SCAN": {"vacuum_step_hafnia_less_silica_eV": -0.441, "slab_gap_eV": 3.04, "highest_filled_state_shares": {"Si": 0.0, "O": 0.95, "Hf": 0.04, "Ti": 0.0, "Sr": 0.0}, "lowest_empty_state_shares": {"Si": 0.0, "O": 0.19, "Hf": 0.03, "Ti": 0.78, "Sr": 0.0}, "threshold_shift_V": -1.252, "largest_force_left_eV_per_angstrom": 0.073, "dopants": {"Sr": {"effective_coordination_number": 4.84, "oxygen_bond_angstrom": 2.523, "share_of_its_oxygens_on_Si": 0.36, "share_of_its_oxygens_on_Hf": 0.64}, "Ti": {"effective_coordination_number": 4.77, "oxygen_bond_angstrom": 1.892, "share_of_its_oxygens_on_Si": 0.33, "share_of_its_oxygens_on_Hf": 0.58}}, "Si_O_Si_bridges": 43, "oxygens_on_one_Si": 10, "O_O_bonds": 0}, "structure_from_the_learned_potentials": {"cell_angstrom": [10.5, 10.5, 29.0], "elements": "Si O O O O O Si O O O O O Si Si O Si O O O Si O O O Si O Si Si Si O O Si Si O Si Si Si O O O Si Si O Si O O Si O O O O O Si O Si O O O O Si O Si O Si O O O O O O O O O O O O O O O Hf Hf O O O O O Hf Hf Hf Hf O O O O O O O Hf O Hf Hf O Hf O Hf Hf O O O O O Hf O O O O O O Hf O O O Hf O O Hf Hf O Hf O O Hf O Hf Hf O Hf O O O O O O Hf Hf O Ti O O Ti Sr O Ti O Ti O Sr O O Ti Ti O O O O O O", "tags": "1101111100111111100001001000011101100010000010000010101010100010111001111112221212212121112122112122222122211121121221121211111222122122111222111111111111111111111111", "positions_angstrom": [[9.79, 1.682, 11.794], [4.998, 5.909, 17.9], [5.498, 1.942, 7.793], [4.897, 7.638, 11.679], [8.174, 1.55, 11.975], [3.508, 8.386, 9.612], [2.619, 7.028, 9.351], [1.896, 4.137, 12.828], [8.62, 5.064, 6.693], [3.021, 6.167, 7.999], [3.735, 1.34, 12.571], [7.792, 3.968, 10.982], [4.869, 8.69, 10.423], [7.147, 2.818, 11.927], [4.709, 5.166, 12.309], [9.363, 6.894, 13.018], [8.4, 6.437, 11.759], [2.45, 4.68, 5.79], [6.457, 4.384, 8.022], [3.416, 8.642, 6.254], [3.221, 0.674, 7.433], [8.361, 5.817, 9.197], [1.993, 8.897, 7.05], [6.089, 3.212, 6.971], [10.361, 5.647, 13.346], [8.752, 9.887, 7.315], [2.376, 6.126, 6.484], [6.188, 8.374, 7.805], [5.011, 3.895, 5.967], [3.741, 1.537, 9.891], [2.327, 3.556, 14.322], [4.588, 1.192, 11.228], [9.232, 0.253, 6.016], [8.714, 5.262, 10.663], [0.355, 4.436, 12.391], [0.744, 7.982, 7.577], [3.233, 3.182, 7.786], [9.786, 8.64, 7.488], [1.096, 7.544, 9.112], [7.53, 5.58, 7.809], [8.826, 3.444, 6.594], [0.48, 1.343, 7.633], [0.002, 1.269, 6.074], [3.533, 9.895, 5.224], [2.848, 6.174, 10.706], [3.462, 3.5, 6.186], [7.404, 2.807, 6.123], [4.726, 8.61, 7.187], [8.807, 0.345, 8.634], [3.287, 2.171, 5.28], [0.872, 0.631, 17.726], [3.953, 1.818, 8.335], [2.316, 9.864, 13.652], [2.821, 0.724, 5.827], [0.056, 0.433, 12.393], [9.991, 2.781, 5.666], [5.816, 2.217, 11.236], [9.069, 2.975, 8.136], [3.76, 6.441, 12.032], [6.768, 6.92, 7.387], [9.789, 1.638, 8.693], [0.836, 6.633, 6.646], [3.124, 0.752, 13.968], [7.237, 9.408, 7.141], [5.054, 10.131, 11.128], [10.214, 1.886, 10.232], [10.12, 3.012, 12.714], [3.229, 7.18, 5.573], [1.272, 0.677, 5.312], [10.311, 4.864, 10.898], [6.787, 3.435, 13.385], [6.119, 8.493, 9.42], [3.628, 5.527, 20.149], [8.93, 5.221, 20.094], [8.926, 1.822, 20.156], [10.028, 5.369, 23.727], [1.971, 5.375, 23.766], [7.539, 3.626, 21.958], [2.33, 1.959, 18.534], [0.823, 0.119, 23.347], [6.296, 0.123, 17.863], [10.065, 3.618, 21.77], [1.972, 8.868, 23.766], [6.248, 5.462, 19.913], [4.772, 5.381, 23.708], [10.247, 0.135, 19.618], [3.403, 8.873, 22.232], [10.239, 3.606, 19.642], [1.704, 5.116, 17.359], [3.674, 8.858, 20.165], [4.774, 1.88, 23.71], [2.471, 9.271, 16.362], [10.065, 7.12, 21.77], [4.814, 7.125, 21.75], [0.951, 1.847, 19.999], [6.197, 1.501, 20.108], [8.656, 5.376, 22.254], [0.88, 5.441, 19.325], [8.655, 1.876, 22.254], [0.823, 7.121, 23.349], [7.541, 7.128, 21.959], [6.064, 0.129, 23.342], [4.772, 8.878, 23.706], [0.483, 9.372, 16.769], [0.824, 3.62, 23.349], [2.285, 0.121, 21.948], [4.812, 3.624, 21.754], [4.455, 8.387, 15.164], [0.036, 6.253, 17.041], [4.548, 8.37, 17.752], [6.065, 3.627, 23.341], [0.813, 3.304, 17.861], [6.244, 8.74, 19.701], [7.212, 5.378, 23.771], [3.667, 2.0, 20.084], [2.287, 3.624, 21.952], [10.028, 8.877, 23.726], [7.635, 9.037, 18.211], [4.251, 0.526, 15.097], [1.974, 1.87, 23.766], [9.1, 8.697, 16.717], [6.065, 7.128, 23.338], [8.746, 3.431, 18.256], [0.541, 8.728, 18.78], [4.846, 7.175, 19.626], [8.723, 6.749, 16.305], [10.355, 0.052, 15.123], [3.404, 1.873, 22.234], [7.215, 1.88, 23.776], [7.537, 0.13, 21.96], [4.735, 3.915, 19.59], [7.212, 8.88, 23.772], [3.403, 5.376, 22.234], [4.963, 10.446, 19.624], [2.284, 7.123, 21.947], [8.655, 8.879, 22.253], [8.933, 8.95, 20.081], [7.609, 5.2, 16.754], [6.784, 7.882, 16.535], [4.812, 0.126, 21.753], [10.032, 1.87, 23.723], [10.063, 0.117, 21.767], [10.056, 7.042, 19.544], [7.42, 1.795, 18.685], [3.26, 3.745, 18.111], [0.429, 9.644, 13.662], [8.817, 0.285, 18.167], [3.691, 0.49, 18.012], [7.502, 4.975, 18.574], [10.197, 2.338, 15.969], [2.918, 6.932, 13.297], [4.151, 9.829, 16.61], [8.309, 6.966, 18.471], [5.13, 6.964, 16.501], [8.397, 7.027, 14.304], [6.359, 8.209, 13.748], [6.259, 3.454, 18.311], [2.052, 1.928, 14.427], [2.634, 7.756, 14.965], [5.363, 4.542, 13.878], [5.65, 6.009, 14.827], [9.996, 8.325, 12.692], [0.801, 8.134, 14.99], [1.404, 4.168, 15.489], [2.916, 6.464, 16.223], [3.907, 3.742, 14.571]]}, "structure_after_r2SCAN": {"cell_angstrom": [10.5, 10.5, 29.0], "elements": "Si O O O O O Si O O O O O Si Si O Si O O O Si O O O Si O Si Si Si O O Si Si O Si Si Si O O O Si Si O Si O O Si O O O O O Si O Si O O O O Si O Si O Si O O O O O O O O O O O O O O O Hf Hf O O O O O Hf Hf Hf Hf O O O O O O O Hf O Hf Hf O Hf O Hf Hf O O O O O Hf O O O O O O Hf O O O Hf O O Hf Hf O Hf O O Hf O Hf Hf O Hf O O O O O O Hf Hf O Ti O O Ti Sr O Ti O Ti O Sr O O Ti Ti O O O O O O", "tags": "1101111100111111100001001000011101100010000010000010101010100010111001111112221212212121112122112122222122211121121221121211111222122122111222111111111111111111111111", "positions_angstrom": [[9.809, 1.622, 11.766], [4.998, 5.75, 17.753], [5.498, 1.942, 7.793], [4.908, 7.522, 11.64], [8.195, 1.474, 11.937], [3.493, 8.348, 9.621], [2.598, 7.001, 9.352], [1.902, 4.012, 12.754], [8.62, 5.064, 6.693], [3.021, 6.167, 7.999], [3.752, 1.315, 12.538], [7.803, 3.874, 10.896], [4.858, 8.62, 10.428], [7.164, 2.736, 11.856], [4.686, 5.01, 12.197], [9.381, 6.822, 12.934], [8.413, 6.332, 11.703], [2.45, 4.68, 5.79], [6.457, 4.384, 8.022], [3.416, 8.642, 6.254], [3.221, 0.674, 7.433], [8.382, 5.787, 9.174], [1.993, 8.897, 7.05], [6.089, 3.212, 6.971], [10.382, 5.58, 13.284], [8.752, 9.887, 7.315], [2.376, 6.126, 6.484], [6.188, 8.374, 7.805], [5.011, 3.895, 5.967], [3.738, 1.486, 9.875], [2.325, 3.44, 14.254], [4.593, 1.128, 11.199], [9.232, 0.253, 6.016], [8.735, 5.17, 10.614], [0.363, 4.351, 12.35], [0.744, 7.982, 7.577], [3.233, 3.182, 7.786], [9.786, 8.64, 7.488], [1.083, 7.531, 9.108], [7.53, 5.58, 7.809], [8.826, 3.444, 6.594], [0.48, 1.343, 7.633], [0.002, 1.269, 6.074], [3.533, 9.895, 5.224], [2.827, 6.101, 10.665], [3.462, 3.5, 6.186], [7.404, 2.807, 6.123], [4.726, 8.61, 7.187], [8.807, 0.345, 8.634], [3.287, 2.171, 5.28], [0.726, 0.48, 17.587], [3.953, 1.818, 8.335], [2.337, 9.771, 13.538], [2.821, 0.724, 5.827], [0.091, 0.366, 12.304], [9.991, 2.781, 5.666], [5.85, 2.112, 11.159], [9.069, 2.975, 8.136], [3.77, 6.322, 11.975], [6.768, 6.92, 7.387], [9.789, 1.638, 8.693], [0.836, 6.633, 6.646], [3.132, 0.651, 13.895], [7.237, 9.408, 7.141], [5.02, 10.054, 11.145], [10.234, 1.888, 10.216], [10.104, 2.944, 12.711], [3.229, 7.18, 5.573], [1.272, 0.677, 5.312], [10.324, 4.756, 10.848], [6.796, 3.352, 13.306], [6.11, 8.479, 9.416], [3.504, 5.362, 19.96], [8.784, 5.063, 19.932], [8.761, 1.668, 19.993], [9.876, 5.206, 23.571], [1.818, 5.212, 23.61], [7.386, 3.464, 21.802], [2.19, 1.801, 18.404], [0.67, -0.044, 23.191], [6.118, -0.063, 17.669], [9.913, 3.456, 21.614], [1.82, 8.705, 23.61], [6.13, 5.277, 19.792], [4.62, 5.218, 23.552], [10.088, -0.006, 19.471], [3.251, 8.711, 22.076], [10.084, 3.45, 19.492], [1.629, 4.964, 17.277], [3.549, 8.683, 20.004], [4.622, 1.717, 23.554], [2.436, 9.155, 16.243], [9.912, 6.958, 21.614], [4.661, 6.963, 21.594], [0.794, 1.692, 19.855], [6.023, 1.374, 19.92], [8.504, 5.214, 22.098], [0.744, 5.292, 19.201], [8.503, 1.714, 22.098], [0.671, 6.958, 23.193], [7.389, 6.966, 21.803], [5.911, -0.034, 23.186], [4.62, 8.715, 23.55], [0.434, 9.203, 16.651], [0.672, 3.457, 23.193], [2.132, -0.042, 21.792], [4.66, 3.461, 21.598], [4.41, 8.27, 15.06], [-0.026, 6.102, 16.877], [4.48, 8.201, 17.621], [5.913, 3.465, 23.185], [0.689, 3.173, 17.732], [6.134, 8.592, 19.566], [7.06, 5.216, 23.615], [3.503, 1.843, 19.944], [2.135, 3.461, 21.796], [9.876, 8.714, 23.57], [7.518, 8.877, 18.062], [4.275, 0.402, 15.001], [1.822, 1.707, 23.61], [9.046, 8.55, 16.608], [5.913, 6.965, 23.183], [8.604, 3.265, 18.09], [0.434, 8.562, 18.654], [4.745, 7.002, 19.489], [8.669, 6.608, 16.184], [10.314, -0.096, 14.995], [3.252, 1.71, 22.078], [7.063, 1.717, 23.62], [7.385, -0.033, 21.804], [4.621, 3.731, 19.449], [7.06, 8.717, 23.616], [3.251, 5.213, 22.078], [4.825, 10.264, 19.49], [2.132, 6.961, 21.791], [8.503, 8.716, 22.097], [8.808, 8.792, 19.921], [7.53, 5.059, 16.576], [6.722, 7.77, 16.364], [4.659, -0.036, 21.597], [9.88, 1.708, 23.567], [9.911, -0.046, 21.611], [9.927, 6.895, 19.427], [7.264, 1.639, 18.514], [3.155, 3.569, 17.96], [0.45, 9.537, 13.546], [8.647, 0.132, 18.026], [3.544, 0.321, 17.899], [7.359, 4.822, 18.403], [10.127, 2.196, 15.825], [2.917, 6.792, 13.235], [4.142, 9.711, 16.513], [8.199, 6.813, 18.314], [5.075, 6.829, 16.368], [8.396, 6.986, 14.194], [6.363, 8.201, 13.744], [6.121, 3.308, 18.137], [2.057, 1.811, 14.376], [2.602, 7.629, 14.89], [5.352, 4.442, 13.784], [5.62, 5.95, 14.652], [10.035, 8.23, 12.547], [0.773, 8.014, 14.857], [1.368, 4.042, 15.392], [2.867, 6.339, 16.146], [3.899, 3.657, 14.516]]}, "run_times": ["melt and quench of 2 cells with the learned potential PET-MAD, 64 runs (166 atoms): 2,059 to 6,243 s each on 4 vCPUs (AMD EPYC, Intel Xeon).", "r²SCAN relaxation, 128 runs (166 atoms): 95 to 902 s each on 16 vCPUs (AMD EPYC, Intel Xeon).", "HSE06 single point, 4 runs (166 atoms): 474 to 616 s each on 16 vCPUs (AMD EPYC)."]}